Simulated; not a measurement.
{"conductor": "NiAl (CsCl type)", "boundary": "Σ5 (210)[001] symmetric tilt boundary", "disorientation_deg": 36.9, "guest": "P in place of Ni", "series": ["The resistance that guests add to the Σ5 (210)[001] symmetric tilt boundary of NiAl (CsCl type)", "The resistance that P adds to conductors' grain boundaries"], "method": "Landauer transmission at zero bias between two semi-infinite perfect crystals, from plane-wave PAW DFT in our DFT code, in r²SCAN, PBEsol and LAK (the meta-GGA of Lebeda, Aschebrock and Kümmel), all on one structure. The junction's potential comes from a slab of 78 atoms, with about 15 Å or more of each crystal, k-points that span 38 Å or more, a Gaussian smearing of 0.1 eV and no search for lower electronic states. Each crystal's potential comes from a bulk run of its own. The plane waves fade out smoothly around 480 eV in r²SCAN, 360 eV in PBEsol and 570 eV in LAK. The conductance per area, G, is averaged over the electrons' energies at 300 K, with the atoms at rest, and is summed over 973 inequivalent k-points in r²SCAN, which the program refined. With G₁ and G₂ the perfect crystals' ballistic conductances, the specific resistance is 1/G − (1/G₁ + 1/G₂)/2, a formula that takes the arriving electrons' directions to be randomised. 1 fΩ m² is 10⁻¹⁵ Ω m². Those sizes and methods are of the cell with 5.45 guests per nm². The clean boundary has the same cutoffs, in its own repeat.", "structure_found_by": "The clean boundary is flat, ordered and at 0 K. 932 trials on interatomic potentials, ranked by the learned potential PET-MAD, proposed its forms, at the crystal's own composition. r²SCAN relaxed the best in a periodic bicrystal, whose boundaries are about 14 Å apart, and this is the lowest that ended soundly, or the simplest that ties with it. It was then set between two perfect crystals at r²SCAN's lattice, which were held at the offset of that bicrystal's grains, and r²SCAN relaxed the 21 Å between them again, in a slab with about 7 Å or more of each. At 1.36 guests per nm², a learned potential proposed the guest's sites, r²SCAN relaxed 5 of them, and the lowest sound one was taken. Each denser cell starts from that site in a smaller repeat, with no new search, so it needn't be the lowest form at its coverage, and whether it would form wasn't calculated. Every cell was relaxed as a bicrystal with guests at one of its two boundaries, whose grains could part and slide, and then between perfect crystals as the clean one was. The guests are an ordered array, and not a random one. The dilute guest had no moment over 0.1 μB, so no cell has spin.", "tests": "On 15 ordered grain boundaries in 11 conductors, 25 Å of each crystal in the slab changed the resistance by at most 0.5%. Relaxing a region about 10 Å thicker around each of those boundaries changed its resistance by at most 2%. As a second code, SIESTA with TBtrans repeated 200 of our smaller ordered boundaries in PBEsol, on the same structures and by the same formula. Of those, 95 had a guest, and 183 were drawn at random. It gave no result on 2 more. Our DFT code's whole resistance differed from SIESTA's by a median 1.3%, and by at most 20%. In seven null tests, in which the guest was the host's own atom in a shaken supercell, the resistance came within 1.5% of the clean boundary's, and our margin for a real change is twice that. Without the refined run, what the guests add in the main method moved by a median 0.2% of the clean boundary's resistance, and by at most 3%, in 51 cells of 19 cases. A null test at copper's coherent twin was then 3.6% off, so without that run the margin is 7% at a boundary that reflects under a tenth.", "lab_check": "We found no usable measurement of what a known amount of an impurity adds to a boundary's resistance. On elemental metals' clean boundaries this method missed its lab check, as in earlier studies, since real polycrystals resisted up to several times as much.", "the_dilute_site": {"about": "In r²SCAN, PBEsol and RPBE, on r²SCAN's structures, scaled to each method's lattice, at a fixed length and at 0 K. A negative energy favours the boundary over the guest's lowest such site in the bulk. In 20 tests, twice the area moved such an energy by about 0.04 eV on average (3 to 6% of the mean size), and by 0.2 eV at most. The lab check above isn't of these energies.", "sort": "in place of Ni", "distance_from_the_boundary's_plane_A": 0.1, "segregation_energy_eV": {"r²SCAN": -1.49, "PBEsol": -1.38, "RPBE": -1.26}}, "by_coverage": [{"guests_per_nm2": 1.36, "guests'_spacing_along_their_rows_and_between_those_A": [8.6, 8.6], "doubts": ["Some of these results are doubtful; see the notes after them."], "results": {"r²SCAN": {"specific_resistance_fOhm_m2": 1.03, "conductance_per_fOhm_m2": 0.4978, "perfect_crystal's_ballistic_conductance_per_fOhm_m2": 1.02, "percent_of_channels_reflected": 51.1, "program's_estimate_of_the_k_sum's_error_in_the_conductance_percent": 0.7}, "PBEsol": {"specific_resistance_fOhm_m2": 0.98, "conductance_per_fOhm_m2": 0.5107, "perfect_crystal's_ballistic_conductance_per_fOhm_m2": 1.02, "percent_of_channels_reflected": 50.1, "program's_estimate_of_the_k_sum's_error_in_the_conductance_percent": 0.8}, "LAK": {"specific_resistance_fOhm_m2": 1.07, "conductance_per_fOhm_m2": 0.4867, "perfect_crystal's_ballistic_conductance_per_fOhm_m2": 1.01, "percent_of_channels_reflected": 52.0, "program's_estimate_of_the_k_sum's_error_in_the_conductance_percent": 0.7}}, "clean_boundary's_specific_resistance_fOhm_m2": {"r²SCAN": 0.817, "PBEsol": 0.783, "LAK": 0.851}, "added_resistance_fOhm_m2": {"r²SCAN": 0.209, "PBEsol": 0.197, "LAK": 0.218}, "added_as_percent_of_the_clean": {"r²SCAN": 26, "PBEsol": 25, "LAK": 26}, "agreement": "All 3 methods with a value have it raise the resistance, by 25% to 26%.", "in_r²SCAN": {"guest's_neighbours_within_1.25_times_its_shortest_bonds_A": {"Ni": [2.18, 2.27, 2.45], "Al": [2.45, 2.51, 2.59, 2.65, 2.66, 2.72]}, "widening_over_the_clean_boundary_A": 0.04, "grains'_slide_from_the_start_A": 0.05, "largest_change_in_a_distance_under_3.5_A_from_the_start_A": 0.02, "guest's_Bader_charge_e": -1.66}, "notes_on_the_results": {"doubts": ["In r²SCAN and PBEsol and LAK this cell or the clean one lacks the second, refined self-consistent run, so their difference is less sure."]}}, {"guests_per_nm2": 2.73, "guests'_spacing_along_their_rows_and_between_those_A": [5.7, 6.4], "doubts": ["Some of these results are doubtful; see the notes after them."], "results": {"r²SCAN": {"specific_resistance_fOhm_m2": 1.2, "conductance_per_fOhm_m2": 0.4581, "perfect_crystal's_ballistic_conductance_per_fOhm_m2": 1.02, "percent_of_channels_reflected": 55.0, "program's_estimate_of_the_k_sum's_error_in_the_conductance_percent": 0.8}, "PBEsol": {"specific_resistance_fOhm_m2": 1.14, "conductance_per_fOhm_m2": 0.4713, "perfect_crystal's_ballistic_conductance_per_fOhm_m2": 1.02, "percent_of_channels_reflected": 53.9, "program's_estimate_of_the_k_sum's_error_in_the_conductance_percent": 0.8}, "LAK": {"specific_resistance_fOhm_m2": 1.25, "conductance_per_fOhm_m2": 0.4461, "perfect_crystal's_ballistic_conductance_per_fOhm_m2": 1.01, "percent_of_channels_reflected": 56.0, "program's_estimate_of_the_k_sum's_error_in_the_conductance_percent": 0.8}}, "clean_boundary's_specific_resistance_fOhm_m2": {"r²SCAN": 0.817, "PBEsol": 0.783, "LAK": 0.851}, "added_resistance_fOhm_m2": {"r²SCAN": 0.383, "PBEsol": 0.361, "LAK": 0.404}, "added_as_percent_of_the_clean": {"r²SCAN": 47, "PBEsol": 46, "LAK": 47}, "agreement": "All 3 methods with a value have it raise the resistance, by 46% to 47%.", "in_r²SCAN": {"guest's_neighbours_within_1.25_times_its_shortest_bonds_A": {"Ni": [2.19, 2.27, 2.45], "Al": [2.46, 2.52, 2.59, 2.63, 2.65, 2.74]}, "widening_over_the_clean_boundary_A": 0.09, "grains'_slide_from_the_start_A": 0.11, "largest_change_in_a_distance_under_3.5_A_from_the_start_A": 0.33, "guest's_Bader_charge_e": -1.65}, "notes_on_the_results": {"doubts": ["In r²SCAN and PBEsol and LAK this cell or the clean one lacks the second, refined self-consistent run, so their difference is less sure."]}}, {"guests_per_nm2": 5.45, "guests'_spacing_along_their_rows_and_between_those_A": [2.9, 6.4], "doubts": ["Some of these results are doubtful; see the notes after them."], "results": {"r²SCAN": {"specific_resistance_fOhm_m2": 1.65, "conductance_per_fOhm_m2": 0.38, "perfect_crystal's_ballistic_conductance_per_fOhm_m2": 1.02, "percent_of_channels_reflected": 62.6, "program's_estimate_of_the_k_sum's_error_in_the_conductance_percent": 0.7}, "PBEsol": {"specific_resistance_fOhm_m2": 1.5, "conductance_per_fOhm_m2": 0.4034, "perfect_crystal's_ballistic_conductance_per_fOhm_m2": 1.02, "percent_of_channels_reflected": 60.5, "program's_estimate_of_the_k_sum's_error_in_the_conductance_percent": 0.7}, "LAK": {"specific_resistance_fOhm_m2": 1.77, "conductance_per_fOhm_m2": 0.3628, "perfect_crystal's_ballistic_conductance_per_fOhm_m2": 1.01, "percent_of_channels_reflected": 64.2, "program's_estimate_of_the_k_sum's_error_in_the_conductance_percent": 0.8}}, "clean_boundary's_specific_resistance_fOhm_m2": {"r²SCAN": 0.817, "PBEsol": 0.783, "LAK": 0.851}, "added_resistance_fOhm_m2": {"r²SCAN": 0.83, "PBEsol": 0.717, "LAK": 0.919}, "added_as_percent_of_the_clean": {"r²SCAN": 102, "PBEsol": 92, "LAK": 108}, "agreement": "All 3 methods with a value have it raise the resistance, by 92% to 108%.", "in_r²SCAN": {"guest's_neighbours_within_1.25_times_its_shortest_bonds_A": {"Ni": [2.18, 2.18], "Al": [2.31, 2.45, 2.53, 2.6]}, "widening_over_the_clean_boundary_A": 0.35, "grains'_slide_from_the_start_A": 1.43, "largest_change_in_a_distance_under_3.5_A_from_the_start_A": 1.25, "guest's_Bader_charge_e": -1.51}, "notes_on_the_results": {"doubts": ["From its start at the searched site the grains slid by 1.4 Å, and neighbours' distances changed by up to 1.2 Å. So the boundary has changed its form, and the added resistance includes that.", "In r²SCAN and PBEsol and LAK this cell or the clean one lacks the second, refined self-consistent run, so their difference is less sure."]}}], "the_boundary": {"about": "In r²SCAN, for the clean boundary in the periodic bicrystal. A bond joins unlike atoms within 3.1 Å. An atom is disturbed if its neighbours lie, as a root mean square, over a tenth of the shortest bond from their places in either grain.", "lattice_constants_A": [2.864, 2.864, 2.864], "energy_J_m2": 1.189, "excess_volume_A3_per_A2": 0.34, "repeat's_area_A2": 18.3, "the_boundary's_plane_is": "no mirror or glide plane", "disturbed_atoms_per_nm2": 43.6, "net_bonds_missing_per_nm2": 27.3, "shortest_distances_A": {"bicrystal": {"Al–Al": 2.8, "Al–Ni": 2.37, "Ni–Ni": 2.48}, "bulk": {"Al–Al": 2.86, "Al–Ni": 2.48, "Ni–Ni": 2.86}}}, "structure_at_5.45_guests_per_nm2": {"guest's_place_among_the_atoms_between_counted_from_0": 15, "repeat_in_the_plane_A": [[2.8638, 0.0, 0.0], [0.0, 6.4036, 0.0]], "lower_crystal": {"fills_the_heights_below_A": 4.265, "vectors_A": [[2.8638, 0.0, 0.0], [0.0, 6.4036, 0.0], [0.0, -2.5614, 1.2807]], "atoms_A": [["Ni", -0.722, 4.915, 5.225], ["Al", 0.71, 4.275, 7.146]]}, "atoms_between_A": [["Al", 0.71, 2.992, 4.598], ["Ni", 2.142, 4.916, 5.216], ["Al", 0.71, 0.447, 5.864], ["Ni", 2.142, 2.364, 6.544], ["Al", 0.71, 4.288, 7.146], ["Ni", 2.142, 6.221, 7.764], ["Al", 0.71, 1.719, 8.469], ["Ni", 2.142, 3.658, 9.077], ["Al", 0.71, 5.592, 9.672], ["Ni", 2.142, 1.064, 10.461], ["Al", 0.71, 2.991, 10.981], ["Ni", 2.141, 4.938, 11.533], ["Al", 0.71, 0.476, 12.385], ["Ni", 2.141, 2.46, 12.982], ["Al", 0.71, 4.293, 13.38], ["P", 0.708, 6.119, 14.801], ["Al", 0.708, 2.276, 15.267], ["Ni", 2.14, 0.423, 16.283], ["Al", 0.708, 4.762, 16.845], ["Ni", 2.14, 2.85, 17.311], ["Al", 0.708, 1.009, 18.184], ["Ni", 2.14, 5.458, 18.714], ["Al", 0.708, 3.542, 19.345], ["Ni", 2.14, 1.672, 20.06], ["Al", 0.708, 6.113, 20.659], ["Ni", 2.14, 4.188, 21.276], ["Al", 0.708, 2.274, 21.966], ["Ni", 2.14, 0.333, 22.59], ["Al", 0.708, 4.825, 23.217], ["Ni", 2.14, 2.91, 23.883], ["Al", 0.708, 0.99, 24.506], ["Ni", 2.14, 5.477, 25.148]], "upper_crystal": {"fills_the_heights_above_A": 25.466, "vectors_A": [[-2.8638, 0.0, 0.0], [0.0, -6.4036, 0.0], [0.0, 2.5614, 1.2807]], "atoms_A": [["Ni", 5.003, 1.641, 20.023], ["Al", 3.571, 2.282, 21.944]]}}, "run_times": ["r²SCAN relaxation between two leads, in our DFT code (54 atoms): 8 s on one H200.", "r²SCAN relaxation of a bicrystal and its third vector, in our DFT code, 2 runs (88 to 176 atoms): 10 to 19 s each on one H100.", "r²SCAN relaxation of a bicrystal and its third vector, in our DFT code, 2 runs (88 to 176 atoms): 36 to 45 s each on 32 vCPUs (AMD EPYC, Intel Xeon).", "r²SCAN relaxation between two leads, in our DFT code, 3 runs (54 to 216 atoms): 66 to 540 s each on 32 vCPUs (AMD EPYC 9755).", "r²SCAN transmission in our DFT code, 3 runs (78 to 312 atoms): 57 to 289 s each on one H100.", "PBEsol transmission in our DFT code, 3 runs (78 to 312 atoms): 60 to 207 s each on one H100.", "LAK transmission in our DFT code, 4 runs (78 to 312 atoms): 55 to 510 s each on one H100.", "r²SCAN transmission in our DFT code (78 atoms): 603 s on 32 vCPUs (AMD EPYC 9755).", "PBEsol transmission in our DFT code (78 atoms): 381 s on 32 vCPUs (Intel Xeon).", "r²SCAN relaxation of a bicrystal and its third vector, in our DFT code, 2 runs (44 atoms): 28 to 317 s each on 16 vCPUs (Intel Xeon, Intel Xeon 6975P-C)."]}